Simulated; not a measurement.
{"formula": "TlBa2PuF8", "space_group": "I-4m2", "property": "relaxed structure and formation energy", "method": {"name": "r²SCAN+U (U = 1 eV on Pu)", "program": "dft", "known_error": "On 18 oxides and halides of Np and Pu in our tests, each left out of the fit of its elements' energies, it missed measured formation enthalpies by 0.04 eV per atom on average, but, partly against estimated enthalpies, it put some halides 0.05 to 0.27 too low."}, "notes": ["A learned potential took the relaxation's first steps, and DFT finished it. No distortion of lower symmetry was looked for, except any that an order of spins or orbitals brings, so the crystal may be unstable against one.", "The values with spin–orbit coupling rest on a further run, with no atom moved and the spins started along c. All the others leave it out.", "The hull is built from a list of measured and predicted phases of these elements, in the same method. Most of those were relaxed by a learned potential and then loosely by DFT, which in a few left the potential's cell as it was.", "The energies of the metals with a U, and of O₂, F₂ and Cl₂, each have a shift that is fitted to measured formation enthalpies.", "The density takes Pu's mass number as 244.", "A label such as Ba1 counts that element's sites, in the structure's order.", "The formation energy is relative to hcp Tl, bcc Ba, Pu's fitted energy and F₂'s fitted energy.", "Our list of phases has no other structure of this formula, so none was compared.", "The moments on plutonium are the spins alone, without the orbital moment, which opposes the spin and is usually as large or larger. The real moments on plutonium, and their order, may be quite different, or they may vanish. With five 5f electrons plutonium's real moment is about 1 μB at most, and with six it is zero, so a larger spin here doesn't mean a larger real moment.", "Plutonium has no stable isotope, so this crystal is radioactive.", "The formation energy isn't corrected for spin–orbit coupling.", "In our tests on NpO₂ and PuO₂, the gap in r²SCAN+U was 0.9 to 1.4 eV too narrow (against the measured gaps in McCleskey et al., J. Appl. Phys. 113, 013515, 2013).", "With spin–orbit coupling a gap in r²SCAN+U is usually too narrow, so it needn't be nearer the real one than the gap without.", "r²SCAN+U can choose the wrong magnetic order, or give one to a crystal that really has none."], "caution": "Some of these results are doubtful; see the notes after them.", "structure": {"cell": {"a": 6.046, "c": 12.333}, "sites": [["Tl", "2a", 0, 0, 0], ["Ba", "2b", 0, 0, 0.5], ["Ba", "2c", 0, 0.5, 0.25], ["Pu", "2d", 0, 0.5, 0.75], ["F", "16j", 0.2237, 0.2591, 0.638]], "relaxed_in": "r²SCAN+U (U = 1 eV on Pu)", "before_relaxation": {"source": "a calculated one from the Alexandria database", "space_group": "I-4m2", "cell": {"a": 6.114, "c": 12.461}, "sites": [["Tl", "2a", 0, 0, 0], ["Ba", "2b", 0, 0, 0.5], ["Ba", "2c", 0, 0.5, 0.25], ["Pu", "2d", 0, 0.5, 0.75], ["F", "16j", 0.2227, 0.2602, 0.6384]]}}, "values": {"formation_energy_eV_per_atom": -3.803, "energy_above_hull_meV_per_atom": 21, "band_gap_eV": 2.03, "gap_is_direct": true, "least_direct_gap_eV": 2.03, "density_g_per_cm3": 6.45, "volume_Å3_per_atom": 18.78, "magnetic_order": "ferromagnetic", "kind_of_order_is_decided_in_this_method": false, "net_moment_μB_per_formula_unit": 5.0, "band_gap_with_spin_orbit_eV": 1.84, "dimensions_of_bonding": 3, "is_polar": false, "nearest_neighbours_Å": {"Pu–F": 2.42, "Ba–F": 2.67, "Tl–F": 2.79}, "neighbours": {"Tl": "8 F at 2.79 Å [TlF₈ cube]", "Ba1": "8 F at 2.68 Å [BaF₈ cube]", "Ba2": "8 F at 2.67 Å [BaF₈ cube]", "Pu": "8 F at 2.42 Å [PuF₈ cube]", "F": "1 Pu at 2.42 Å, 2 Ba at 2.67 and 2.68 Å and 1 Tl at 2.79 Å"}, "lowest_mixture_of_other_formulas": [{"formula": "BaF2", "space_group": "Fm-3m", "share_of_atoms": 0.5, "formation_energy_eV_per_atom": -4.197, "structure_is_from": "the Materials Project"}, {"formula": "PuF3", "space_group": "P6_3cm", "share_of_atoms": 0.333, "formation_energy_eV_per_atom": -4.229, "structure_is_by_analogy": true}, {"formula": "TlF", "space_group": "Pbcm", "share_of_atoms": 0.167, "formation_energy_eV_per_atom": -1.893, "structure_is_from": "the Materials Project"}], "energy_above_that_mixture_meV_per_atom": 21}, "notes_on_the_results": {"notes": ["The lowest orders that were compared lie within 1 meV per magnetic atom of each other, so in this method the crystal would order only below about 10 K, if at all, unless other pairs of spins couple more strongly.", "Through its 8 F, Tl shares edges with 8 Ba and 4 Pu. Through its 8 F, each Ba shares edges with 4 Tl, 4 Ba and 4 Pu. Through its 8 F, Pu shares edges with 4 Tl and 8 Ba.", "The magnetic order is undecided, since the lowest states are too close to rank with confidence.", "An order of the f orbitals strains the crystal by up to 0.6% and shifts atoms by up to 0.03 Å, which is averaged out in the structure that is given. Before that averaging, Pu has 8 F (2 at 2.39 and 6 at 2.43 Å).", "Occupations of the f shells' natural orbitals, out of 1 for each spin, with U = 1 eV on Pu: Pu, majority 0.99 × 5, 0.06, 0.03 and minority 0.05, 0.02 × 6. These 5f orbitals are found without spin–orbit coupling, which would mix them, so the real states are combinations of them.", "The electrons with a U may settle in several states, and this is the lowest that a search found in this cell. The orbitals with a U have less symmetry than the starting structure, and the atoms were free to follow.", "The band gap is direct, at a point near k = (0.3, 0.3, 0.46). Both edges of the gap belong to the majority spin. The valence bands are as high at the zone-boundary point k = (0, 0, 1), to within 0.01 eV. Here k is in the reciprocal axes of the conventional cell."]}, "run_times": {"relaxation_and_ground_state": ["The learned potential PET-OMat, first guess at the structure, which DFT may not use (12 atoms): 16 s on 4 vCPUs (AMD EPYC).", "r²SCAN+U single point, 10 runs (12 atoms, spin-polarised): from 27 s (3×3×3 k-mesh, light settings) to 2.1 min (75 k-points) on 4 vCPUs (Intel Xeon), summing to 9.2 min.", "r²SCAN+U single point, 5 runs (24 atoms, 24 k-points, spin-polarised, light settings): 12 to 42 s each on 16 vCPUs, summing to 1.8 min.", "r²SCAN+U search for the lowest filling of the orbitals, 3 runs (12 atoms, spin-polarised, light settings): from 22 s (12 k-points) to 1.9 min (16 k-points) on 4 vCPUs (Intel Xeon), summing to 3.4 min.", "r²SCAN+U relaxation, 6 runs (spin-polarised): from 43 s (12 atoms, 180 k-points, 2 steps) to 4.5 min (24 atoms, 96 k-points, 2 steps) on 16 vCPUs, summing to 14 min.", "r²SCAN+U single point with band energies, 2 runs (12 atoms, 192 k-points, spin-polarised): 40 s (bands at 108 k-points) and 71 s (bands at 31 k-points) on 16 vCPUs.", "r²SCAN+U single point with band energies (12 atoms, 32 k-points, bands at 18 k-points, spin-polarised): 74 s on 4 vCPUs (Intel Xeon).", "r²SCAN+U+SOC single point with band energies, 2 runs (12 atoms, 32 k-points): 2.0 min (bands at 18 k-points) and 11 min (with a search for the band edges over many further k-points) on 16 vCPUs (Intel Xeon).", "Together these used 8.9 vCPU-hours."]}}